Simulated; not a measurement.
{"kind": "the pinning of a ferroelectric domain wall by a point defect", "material": "AlN", "phase": "wurtzite (P6₃mc), whose non-polar parent has flat hexagonal layers. That phase is assumed, and needn't be the stable one, nor switch in practice", "condition": "on its own relaxed lattice", "wall": "180° wall on (21-30), an IDB* with a kink every 2½ cells, whose step moves those kinks", "defect": "Mg in place of Al paired with O in place of N, neutral", "site": "at (0.333, 0.667, 0) and (0.333, 0.667, −0.5) of the non-polar parent's cell", "method": "Plane-wave PAW DFT at 0 K, with no applied field and no zero-point energy, in our DFT code, whose builds are named with the runs below. The main method is r²SCAN+rVV10, on whose forces the structures were relaxed. The periodic cell has 216 sites and two walls, and is 27 Å long. Its vectors are held at the clean cell's, midway through a step. The defect repeats every 8.2 Å along the wall, one to 82 Å², and every energy is for that area. One wall was put at 8 places, 1.0 Å apart. At each, the defect began on its own site, wherever the switching had carried that, and its diffusion wasn't searched. Deep in a domain the defect lies 8.5 Å or more from either wall. Each time DFT relaxed it, the learned potential PET-MAD then relaxed 11 shaken copies, and DFT tried the lowest other forms that it found, and those from the wall's other places, if any. A wall's stated distance leaves out any slide or lean of under a fifth of a step. At its lowest place, the host's moves and any empty site count from a clean cell whose wall lies only about there, which can shift them by 0.1 Å or more. A climbing elastic band joins each place to the next. It began on the clean wall's path, and on another too where PET-MAD found a lower one from other orders of the moving rows. The values in r²SCAN, PBEsol, LDA and HSE06 are single points on the main method's structures, stretched to each one's own lattice, which tend to agree better than separate relaxations would. Our DFT code's energies are on a shifted 2×2×1 k-mesh, at a cutoff of 540 eV (510 in HSE06). Its search for lower electronic states was on for each of those points, which were closed shells, without spin.", "numerical_checks": "For 55 cases in AlN, GaN and ZnO, a cell of 1.5 or 2 times the area, with longer columns, changed 54 bindings by 0.012 eV on average (7% of their mean size, and 0.15 eV at most, though some under 0.04 eV rose by half or more), and one by 0.22 eV, or 46% (GaN's N vacancy with a charge of +3, which took another form in the wider cell). But the barrier through the defect, less the clean wall's, fell in 46 of the 47 that have one, on average by about 100% of its mean size, and in nine enough to change its sign. For three defects in PbTiO₃, at 2.25 times the area, those two changes were 27% and 87%. For six at HfO₂'s Pbca wall, at twice the area, they were 7% and 104%, and for a charged vacancy the second changed sign. At another of HfO₂'s (010) walls three bindings fell by 8 to 38%, most for a charged vacancy that had held the wall partway through a step. So barriers, and such bindings, hold only for the cell that is named. Other walls of fluorites, and the niobates, hadn't been compared so. In 16 cases VASP's bindings on the same structures differed by 4% on average. Three times as many shaken copies changed none of 15 defects in AlN, HfO₂ and PbTiO₃ by over 1 meV, but shakes can miss a lower form altogether. Only fluorites can have had such starts, and the method says if they did. ", "series": ["The 180° wall on (21-30), an IDB* with a kink every 2½ cells, whose step moves those kinks, in AlN, on its own relaxed lattice, with a defect at (0.333, 0.667, 0) and (0.333, 0.667, −0.5) of the non-polar parent's cell, in a supercell of 216 sites, changing the defect"], "lab_check": "No measured barrier or binding energy was found, nor any directly measured wall energy, so those are unchecked. The main method met five of six marks on walls' structure and gap, which were set beforehand. At GaN's (10-10) wall one domain's Ga layers lie 7.5 pm along c from the other's N layers, against a measured 8 ± 1 (7% less), and the wall expands by 4.7 pm, against 0 ± 4, which is the miss (1.7% of the planes' spacing; Labat et al., doi:10.1021/acsnano.5b03857). That plane is lower than (11-20), as is seen. The gap there is unchanged within 0.4%, where luminescence suggests a fall of 0.55% (arXiv:1607.04036). That met its mark only barely, so small changes of a gap shouldn't be trusted. In GaN with 31% Sc, the steps between facing columns are 2% larger for the metals, and 15% smaller for N, than those imaged in a film that its authors modelled at that share (arXiv:2312.08645).", "frame": "The wall lies in the xy plane, with the domain A above it and B below, and a step moves it upwards, so that B grows. From the non-polar parent, A's cations are shifted against its anions towards +x, and B's towards −x, and at a 90° wall both towards +z as well. A row is a line of atoms along x.", "meanings": "The binding energy is how far the lowest of the wall's places lies below the defect deep in the domain that it prefers. It's about zero or negative for a defect that repels the wall. The highest climb is the largest rise from any place to a later one as the wall passes, where steps beyond those calculated are taken to have the clean barrier.", "binding_energy_eV": {"r²SCAN+rVV10": 0.081, "r²SCAN": 0.077, "PBEsol": 0.089, "LDA": 0.091, "HSE06": 0.087}, "energy_deep_in_B_less_that_deep_in_A_eV": {"r²SCAN+rVV10": -0.513, "r²SCAN": -0.51, "PBEsol": -0.477, "LDA": -0.49, "HSE06": -0.514}, "clean_wall's_barrier_eV": {"r²SCAN+rVV10": 1.025, "r²SCAN": 1.027, "PBEsol": 0.94, "LDA": 0.976, "HSE06": 1.011}, "barrier_of_the_step_through_the_defect_upwards_and_downwards_eV": {"r²SCAN+rVV10": [0.509, 0.808], "r²SCAN": [0.526, 0.82], "PBEsol": [0.463, 0.744], "LDA": [0.472, 0.764], "HSE06": [0.521, 0.808]}, "highest_climb_to_pass_the_defect_upwards_and_downwards_eV": {"r²SCAN+rVV10": [1.22, 1.619], "r²SCAN": [1.225, 1.615], "PBEsol": [1.132, 1.507], "LDA": [1.16, 1.557], "HSE06": [1.216, 1.612]}, "agreement": "The methods agree on the sign of the defect's binding energy to the wall, and span 15% of the largest value. The methods agree on the sign of the barrier of the step through the defect, as the mean of its two directions, less the clean wall's, and span 8% of the largest value. The methods agree on the sign of the highest climb to pass the defect, in the harder direction, less the clean wall's barrier, and span 6% of the largest value.", "as_the_wall_passes": {"states": ["defect deep in A", "wall 3.4 Å below the pair's middle", "top of band 1", "wall 2.4 Å below the pair's middle", "top of band 2", "wall 1.1 Å below the pair's middle", "top of band 3", "wall 0.1 Å below the pair's middle", "top of band 4", "wall 0.7 Å above the pair's middle", "top of band 5", "wall 1.7 Å above the pair's middle", "top of band 6", "wall 2.7 Å above the pair's middle", "top of band 7", "wall 3.7 Å above the pair's middle", "defect deep in B"], "energies_eV": {"r²SCAN+rVV10": [0.0, -0.068, 0.97, 0.065, 0.984, -0.469, 0.577, -0.295, 0.215, -0.594, 0.626, -0.35, 0.597, -0.406, 0.505, -0.534, -0.513], "r²SCAN": [0.0, -0.069, 0.972, 0.065, 0.995, -0.469, 0.579, -0.293, 0.233, -0.587, 0.638, -0.347, 0.602, -0.403, 0.508, -0.532, -0.51], "PBEsol": [0.0, -0.058, 0.893, 0.061, 0.896, -0.44, 0.518, -0.286, 0.177, -0.567, 0.565, -0.328, 0.543, -0.38, 0.458, -0.496, -0.477], "LDA": [0.0, -0.059, 0.929, 0.062, 0.92, -0.446, 0.549, -0.289, 0.183, -0.581, 0.579, -0.339, 0.566, -0.392, 0.481, -0.509, -0.49], "HSE06": [0.0, -0.065, 0.957, 0.064, 0.976, -0.485, 0.547, -0.314, 0.207, -0.601, 0.615, -0.353, 0.583, -0.41, 0.49, -0.535, -0.514]}}, "in_r²SCAN+rVV10": {"clean_wall_energy_mJ_per_m2": 292, "single_domain": {"lattice_Å": {"a": 3.104, "c": 4.973}, "change_of_polarisation_as_the_wall_passes_by_Berry_phases_µC_per_cm2": 269.7}, "deep_in_A": {"Mg in place of Al": {"distances_to_the_nearest_counter_ions_Å": [2.02, 2.02, 2.02, 2.04, 3.12], "Bader_charge": 1.69}, "O in place of N": {"distances_to_the_nearest_counter_ions_Å": [1.96, 1.96, 1.96, 2.01, 3.12], "Bader_charge": -1.8}, "from_the_first_part_to_the_second_Å": [-3.12, 0.0, 0.0], "furthest_move_of_a_host_atom": "N, by 0.18 Å"}, "deep_in_B": {"Mg in place of Al": {"distances_to_the_nearest_counter_ions_Å": [1.99, 1.99, 1.99, 2.1, 2.97], "Bader_charge": 1.7}, "O in place of N": {"distances_to_the_nearest_counter_ions_Å": [1.9, 1.9, 1.9, 2.1, 2.99], "Bader_charge": -1.79}, "from_the_first_part_to_the_second_Å": [-2.1, 0.0, 0.0], "furthest_move_of_a_host_atom": "N, by 0.13 Å"}, "at_the_lowest_of_the_wall's_places": {"Mg in place of Al": {"distances_to_the_nearest_counter_ions_Å": [1.96, 1.97, 1.98, 2.19, 2.81], "Bader_charge": 1.7}, "O in place of N": {"distances_to_the_nearest_counter_ions_Å": [1.86, 1.88, 1.91, 2.19, 3.02], "Bader_charge": -1.79}, "from_the_first_part_to_the_second_Å": [-2.19, -0.01, 0.02], "furthest_move_of_a_host_atom": "N, by 0.15 Å"}}, "from_the_last_filled_level_to_the_first_empty_one_on_the_k-mesh_deep_in_A_deep_in_B_and_at_the_lowest_place_eV": {"r²SCAN+rVV10": [5.42, 5.5, 5.46], "HSE06": [6.19, 6.27, 6.23], "with_the_walls_and_no_defect": {"r²SCAN+rVV10": 5.59, "HSE06": 6.35}}, "structure_in_r²SCAN+rVV10": {"about": "The atoms within 3.9 Å of the first-named part of the defect at the lowest of the wall's places, in Å from it.", "atoms": ["Mg 0.000 0.000 0.000", "N 0.385 1.884 0.366", "N 0.421 -0.633 -1.822", "N -0.133 -1.266 1.517", "O -2.192 -0.012 0.015", "Al -1.972 -1.236 1.465", "N 2.811 0.017 -0.011", "Al 2.267 1.780 0.334", "Al 2.273 -0.599 -1.718", "Al -0.186 0.580 -3.058", "Al -0.189 -2.348 -2.046", "Al -0.195 2.951 -0.995", "Al 0.469 -2.948 1.105", "Al -2.671 1.758 0.337", "Al 0.484 -0.602 3.122", "Al 0.486 2.363 2.136", "Al -2.696 -0.607 -1.698", "Al 2.939 -1.206 1.431", "N 0.371 -3.507 -0.700", "N 0.391 2.343 -2.701", "N -0.102 1.161 3.455", "N -2.098 0.579 -3.015", "N -2.093 2.909 -1.003", "N -2.095 -2.344 -2.008"]}, "run_times": ["r²SCAN+rVV10 relaxation of the unit cell in our DFT code, with starts or steps proposed by the learned potential PET-MAD, and its Berry phases (4 atoms): 26 s on 8 vCPUs (AMD EPYC).", "r²SCAN+rVV10 relaxations and elastic bands of a clean wall in our DFT code, with starts or steps proposed by the learned potential PET-MAD (108 atoms): 710 s on 8 vCPUs (AMD EPYC).", "r²SCAN+rVV10 single points in our DFT code, with a search for lower electronic states, 2 runs (108 to 216 atoms): 142 to 404 s each on 8 vCPUs (AMD EPYC).", "r²SCAN+rVV10 relaxations and elastic bands of the clean wall in the defect's cell, in our DFT code, with starts or steps proposed by the learned potential PET-MAD (216 atoms): 2,170 s on 16 vCPUs (AMD EPYC).", "r²SCAN+rVV10 relaxations of the defect with the wall at one place, in our DFT code, with starts or steps proposed by the learned potential PET-MAD, 10 runs (216 atoms): 109 to 188 s each on 16 vCPUs (AMD EPYC).", "r²SCAN+rVV10 relaxations in our DFT code, where the defect's forms at the wall's places differed, from each other's (216 atoms): 178 s on 16 vCPUs (AMD EPYC).", "r²SCAN+rVV10 elastic bands of one step of the wall, in our DFT code, with starts or steps proposed by the learned potential PET-MAD, 7 runs (216 atoms): 565 to 1,571 s each on 16 vCPUs (AMD EPYC, Intel Xeon).", "r²SCAN relaxation of the unit cell in our DFT code, with starts or steps proposed by the learned potential PET-MAD, and its Berry phases (4 atoms): 22 s on 8 vCPUs (AMD EPYC).", "r²SCAN single points in our DFT code, with a search for lower electronic states (216 atoms): 356 s on 8 vCPUs (AMD EPYC).", "PBEsol relaxation of the unit cell in our DFT code, with starts or steps proposed by the learned potential PET-MAD, and its Berry phases (4 atoms): 20 s on 8 vCPUs (AMD EPYC).", "PBEsol single points in our DFT code, with a search for lower electronic states (216 atoms): 223 s on 8 vCPUs (AMD EPYC).", "LDA relaxation of the unit cell in our DFT code, with starts or steps proposed by the learned potential PET-MAD, and its Berry phases (4 atoms): 17 s on 8 vCPUs (AMD EPYC).", "LDA single points in our DFT code, with a search for lower electronic states (216 atoms): 212 s on 8 vCPUs (AMD EPYC).", "HSE06 relaxation of the unit cell in our DFT code, with starts or steps proposed by the learned potential PET-MAD (4 atoms): 19 s on 8 vCPUs (AMD EPYC).", "HSE06 single points in our DFT code, with a search for lower electronic states, 2 runs (216 atoms): 95 to 189 s each on one H200.", "r²SCAN+rVV10 single points in our DFT code, with a search for lower electronic states (216 atoms): 797 s on 16 vCPUs (Intel Xeon).", "r²SCAN single points in our DFT code, with a search for lower electronic states (216 atoms): 576 s on 16 vCPUs (AMD EPYC).", "PBEsol single points in our DFT code, with a search for lower electronic states (216 atoms): 285 s on 16 vCPUs (AMD EPYC).", "LDA single points in our DFT code, with a search for lower electronic states (216 atoms): 250 s on 16 vCPUs (AMD EPYC)."]}